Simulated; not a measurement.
{"formula": "C12H32CuF2N4O4", "space_group": "P-1", "property": "electric field gradients and quadrupole couplings", "method": {"name": "r²SCAN+rVV10", "program": "dft", "known_error": "In our tests on 74 crystals, none a known magnet or with a U, 83 quadrupole couplings lay typically 10% from the measured ones, but small ones can be far off, and in four salts with nearly degenerate d orbitals Fe's Mössbauer splittings were mostly 1.6 to 3 times too large."}, "notes": ["The gradients are for atoms at rest. Vzz is the tensor's principal value of largest size. A coupling is the size of eQVzz/h, for the isotope's tabulated quadrupole moment Q (Stone, IAEA, INDC(NDS)-0833, 2021). A site's number counts its element's sites in the structure's order.", "The gradients are those of the magnetic state, whose order, uneven filling of the orbitals or slight distortion can give a site a gradient or an asymmetry that the structure's symmetry forbids. Where it makes a site's atoms differ, the largest is given. An NQR line leaves out the hyperfine field of that order, which would split it.", "Our tests had no ²H, and no ¹⁴N in a molecule. Where water or a CH₃, NH₃ or NH₄ group turns, a measured coupling is an average, and can be far smaller.", "The remaining notes are on the crystal's structure and ground state.", "Without a U, the gap in r²SCAN+rVV10 of a compound with moments on an open d shell can be several times too narrow.", "r²SCAN+rVV10 can choose the wrong magnetic order, or give one to a crystal that really has none."], "caution": "Some of these results are doubtful; see the notes after them.", "values": {"sites": {"N1": {"Vzz_1e21_V_per_m2": -4.64, "asymmetry": 0.71, "isotope": "14N", "quadrupole_coupling_size_MHz": 2.29, "highest_NQR_line_MHz": 2.13}, "N2": {"Vzz_1e21_V_per_m2": -4.73, "asymmetry": 0.71, "isotope": "14N", "quadrupole_coupling_size_MHz": 2.34, "highest_NQR_line_MHz": 2.17}, "H1": {"Vzz_1e21_V_per_m2": 2.61, "asymmetry": 0.09, "isotope": "2H", "quadrupole_coupling_size_MHz": 0.181, "highest_NQR_line_MHz": 0.14}, "H2": {"Vzz_1e21_V_per_m2": 2.7, "asymmetry": 0.02, "isotope": "2H", "quadrupole_coupling_size_MHz": 0.187, "highest_NQR_line_MHz": 0.141}, "H3": {"Vzz_1e21_V_per_m2": 2.64, "asymmetry": 0.04, "isotope": "2H", "quadrupole_coupling_size_MHz": 0.182, "highest_NQR_line_MHz": 0.139}, "H4": {"Vzz_1e21_V_per_m2": 2.67, "asymmetry": 0.02, "isotope": "2H", "quadrupole_coupling_size_MHz": 0.185, "highest_NQR_line_MHz": 0.14}, "H5": {"Vzz_1e21_V_per_m2": 2.94, "asymmetry": 0.1, "isotope": "2H", "quadrupole_coupling_size_MHz": 0.203, "highest_NQR_line_MHz": 0.157}, "H6": {"Vzz_1e21_V_per_m2": 2.72, "asymmetry": 0.01, "isotope": "2H", "quadrupole_coupling_size_MHz": 0.188, "highest_NQR_line_MHz": 0.141}, "H7": {"Vzz_1e21_V_per_m2": 2.62, "asymmetry": 0.04, "isotope": "2H", "quadrupole_coupling_size_MHz": 0.181, "highest_NQR_line_MHz": 0.138}, "H8": {"Vzz_1e21_V_per_m2": 2.97, "asymmetry": 0.09, "isotope": "2H", "quadrupole_coupling_size_MHz": 0.205, "highest_NQR_line_MHz": 0.158}, "H9": {"Vzz_1e21_V_per_m2": 2.74, "asymmetry": 0.02, "isotope": "2H", "quadrupole_coupling_size_MHz": 0.189, "highest_NQR_line_MHz": 0.143}, "H10": {"Vzz_1e21_V_per_m2": 2.74, "asymmetry": 0.1, "isotope": "2H", "quadrupole_coupling_size_MHz": 0.19, "highest_NQR_line_MHz": 0.147}, "H11": {"Vzz_1e21_V_per_m2": 2.5, "asymmetry": 0.07, "isotope": "2H", "quadrupole_coupling_size_MHz": 0.173, "highest_NQR_line_MHz": 0.133}, "H12": {"Vzz_1e21_V_per_m2": 2.47, "asymmetry": 0.19, "isotope": "2H", "quadrupole_coupling_size_MHz": 0.171, "highest_NQR_line_MHz": 0.136}, "H13": {"Vzz_1e21_V_per_m2": 2.99, "asymmetry": 0.13, "isotope": "2H", "quadrupole_coupling_size_MHz": 0.206, "highest_NQR_line_MHz": 0.161}, "H14": {"Vzz_1e21_V_per_m2": 2.69, "asymmetry": 0.01, "isotope": "2H", "quadrupole_coupling_size_MHz": 0.186, "highest_NQR_line_MHz": 0.14}, "H15": {"Vzz_1e21_V_per_m2": 2.72, "asymmetry": 0.02, "isotope": "2H", "quadrupole_coupling_size_MHz": 0.188, "highest_NQR_line_MHz": 0.142}, "H16": {"Vzz_1e21_V_per_m2": 3.26, "asymmetry": 0.11, "isotope": "2H", "quadrupole_coupling_size_MHz": 0.225, "highest_NQR_line_MHz": 0.175}, "Cu": {"Vzz_1e21_V_per_m2": 0.96, "asymmetry": 0.11, "Vzz_axis": "at 78° to its shortest bond (to N)", "isotope": "63Cu", "quadrupole_coupling_size_MHz": 5.12, "highest_NQR_line_MHz": 2.56}, "C1": {"Vzz_1e21_V_per_m2": -0.44, "asymmetry": 0.52}, "C2": {"Vzz_1e21_V_per_m2": 2.43, "asymmetry": 0.15}, "C3": {"Vzz_1e21_V_per_m2": 2.44, "asymmetry": 0.15}, "C4": {"Vzz_1e21_V_per_m2": -0.49, "asymmetry": 0.22}, "C5": {"Vzz_1e21_V_per_m2": 3.32, "asymmetry": 0.02}, "C6": {"Vzz_1e21_V_per_m2": -0.64, "asymmetry": 0.44}, "O1": {"Vzz_1e21_V_per_m2": 15.1, "asymmetry": 0.88, "isotope": "17O", "quadrupole_coupling_size_MHz": 9.36, "highest_NQR_line_MHz": 2.52}, "O2": {"Vzz_1e21_V_per_m2": -11.8, "asymmetry": 0.88, "isotope": "17O", "quadrupole_coupling_size_MHz": 7.33, "highest_NQR_line_MHz": 1.98}, "F": {"Vzz_1e21_V_per_m2": -2.13, "asymmetry": 0.62}}}, "structure": {"cell": {"a": 7.008, "b": 7.029, "c": 9.853, "alpha": 108.34, "beta": 93.48, "gamma": 112.21}, "sites": [["N", "2i", 0.0913, 0.8935, 0.1487], ["N", "2i", 0.1383, 0.8462, 0.8586], ["H", "2i", 0.0352, 0.2501, 0.8597], ["H", "2i", 0.0572, 0.2044, 0.482], ["H", "2i", 0.1385, 0.663, 0.6452], ["H", "2i", 0.1463, 0.0264, 0.6541], ["H", "2i", 0.1712, 0.7334, 0.8894], ["H", "2i", 0.1419, 0.5698, 0.2592], ["H", "2i", 0.202, 0.9506, 0.367], ["H", "2i", 0.2105, 0.848, 0.12], ["H", "2i", 0.232, 0.5705, 0.4307], ["H", "2i", 0.2819, 0.9721, 0.8684], ["H", "2i", 0.2969, 0.3196, 0.1367], ["H", "2i", 0.3673, 0.4453, 0.7645], ["H", "2i", 0.3874, 0.6698, 0.0186], ["H", "2i", 0.4369, 0.3291, 0.4392], ["H", "2i", 0.4864, 0.1834, 0.273], ["H", "2i", 0.486, 0.7299, 0.1826], ["Cu", "1a", 0, 0, 0], ["C", "2i", 0.0021, 0.1168, 0.3638], ["C", "2i", 0.0338, 0.7278, 0.7024], ["C", "2i", 0.1682, 0.0425, 0.3042], ["C", "2i", 0.172, 0.4681, 0.3145], ["C", "2i", 0.3419, 0.3997, 0.2573], ["C", "2i", 0.3727, 0.2405, 0.3222], ["O", "2i", 0.4685, 0.4053, 0.7063], ["O", "2i", 0.4633, 0.7956, 0.1119], ["F", "2i", 0.2282, 0.4964, 0.8687]], "relaxed_in": "r²SCAN+rVV10", "starting_structure": "a measured one from the Crystallography Open Database"}, "ground_state": {"method": "r²SCAN+rVV10", "program": "dft", "energy_above_hull_meV_per_atom": 94, "magnetic_order": "ferromagnetic", "kind_of_order_is_decided_in_this_method": false}, "notes_on_the_results": {"notes": ["By Löwdin's projections, Cu's d orbitals hold 9.40 electrons, and dxy + dx²−y² − (dxz + dyz)/2 − dz² is −0.41, with z along the axis of Vzz. These counts move charge from anions to cations, so they compare only between sites with like neighbours, and to about 0.03 electron. A positive imbalance makes Vzz more positive, but uneven p orbitals, which aren't counted, often outweigh it.", "Where the asymmetry is near 1, Vzz's sign and axis say little.", "The remaining notes are on the crystal's structure and ground state.", "The magnetic order is undecided, since the lowest states are too close to rank with confidence. The spins lie 7.0 Å or more apart and hardly couple, so they would be paramagnetic at all but the lowest temperatures."]}, "run_times": {"this_property": ["r²SCAN+rVV10 single point with electric field gradients (55 atoms, 112 k-points, spin-polarised): 1.8 min on 16 vCPUs (AMD EPYC).", "r²SCAN+rVV10 single point (55 atoms, 112 k-points, spin-polarised): 99 s on 16 vCPUs (AMD EPYC).", "Together these used 55 vCPU-minutes."]}}